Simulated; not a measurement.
{"formula": "Sc2Pd3Ga", "space_group": "P-3m1", "property": "electric field gradients and quadrupole couplings", "method": {"name": "r²SCAN", "program": "our DFT code", "known_error": "In our tests on 74 crystals, 83 quadrupole couplings of various elements lay typically 10% from the measured ones, and within 25% four times in five, though small ones can be far off."}, "notes": ["The gradients are for atoms at rest. Vzz is the tensor's principal value of largest size. A coupling is the size of eQVzz/h, for the isotope's tabulated quadrupole moment Q (Stone, IAEA, INDC(NDS)-0833, 2021). A site's number counts its element's sites in the structure's order."], "caution": "Some of these results are doubtful; see the notes after them.", "values": {"sites": {"Sc1": {"Vzz_1e21_V_per_m2": 0.39, "asymmetry": 0.0, "isotope": "45Sc", "quadrupole_coupling_size_MHz": 2.07, "highest_NQR_line_MHz": 0.444}, "Sc2": {"Vzz_1e21_V_per_m2": 1.48, "asymmetry": 0.0, "isotope": "45Sc", "quadrupole_coupling_size_MHz": 7.89, "highest_NQR_line_MHz": 1.69}, "Sc3": {"Vzz_1e21_V_per_m2": 0.14, "asymmetry": 0.0, "isotope": "45Sc", "quadrupole_coupling_size_MHz": 0.751, "highest_NQR_line_MHz": 0.161}, "Pd1": {"Vzz_1e21_V_per_m2": 4.72, "asymmetry": 0.0, "isotope": "105Pd", "quadrupole_coupling_size_MHz": 75.4, "highest_NQR_line_MHz": 22.6}, "Pd2": {"Vzz_1e21_V_per_m2": 0.91, "asymmetry": 0.0, "isotope": "105Pd", "quadrupole_coupling_size_MHz": 14.5, "highest_NQR_line_MHz": 4.35}, "Pd3": {"Vzz_1e21_V_per_m2": -4.43, "asymmetry": 0.0, "isotope": "105Pd", "quadrupole_coupling_size_MHz": 70.7, "highest_NQR_line_MHz": 21.2}, "Ga": {"Vzz_1e21_V_per_m2": -1.12, "asymmetry": 0.0, "Vzz_axis": "along c (towards a neighbouring Pd)", "isotope": "69Ga", "quadrupole_coupling_size_MHz": 4.63, "highest_NQR_line_MHz": 2.32}}}, "structure": {"cell": {"a": 4.548, "c": 11.104}, "sites": [["Sc", "1a", 0, 0, 0], ["Sc", "1b", 0, 0, 0.5], ["Sc", "2d", "1/3", "2/3", 0.1796], ["Pd", "2c", 0, 0, 0.2536], ["Pd", "2d", "1/3", "2/3", 0.4249], ["Pd", "2d", "1/3", "2/3", 0.9132], ["Ga", "2d", "1/3", "2/3", 0.6663]], "relaxed_in": "r²SCAN", "starting_structure": "a calculated one from the Alexandria database"}, "ground_state": {"method": "r²SCAN", "program": "our DFT code", "energy_above_hull_meV_per_atom": 24, "magnetic_order": "none"}, "notes_on_the_results": {"notes": ["By Löwdin's projections, Ga's p orbital along the axis of Vzz holds 0.89 electrons, and the two across it 0.88 each on average. These counts move charge from anions to cations, so they compare only between sites with like neighbours, and to about 0.03 electron. In our tests an imbalance of under 0.2 electron followed the gradient poorly.", "The gradient at Pd1, Pd2 and Pd3 is what is left of large parts that cancel. In our repeats of gradients over 0.3 × 10²¹ V/m² that passed our other checks, our DFT code's and VASP's sizes differed by over a quarter at 3 of 36 sites of Pd and 12 of 55 of Pt.", "At Sc1, Sc2, Sc3, Pd1, Pd2 and Pd3, a coarser mesh of k-points may change the gradient by up to a quarter, or by 0.04 × 10²¹ V/m² where it is small."]}, "run_times": {"this_property": ["Our DFT code, r²SCAN single point with electric field gradients (12 atoms, 1,125 k-points): 14 s on 16 vCPUs (AMD EPYC).", "Our DFT code, r²SCAN single point with electric field gradients (12 atoms, 605 k-points): 30 s on 4 vCPUs (AMD EPYC).", "Our DFT code, r²SCAN single point (12 atoms, 605 k-points): 36 s on 4 vCPUs (AMD EPYC).", "Together these used 8.1 vCPU-minutes."]}}